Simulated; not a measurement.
{"formula": "Y8Pt3PTe4", "space_group": "R-3m", "property": "Bader charges", "method": {"name": "r²SCAN+rVV10, with Bader's analysis of the density", "program": "our DFT code", "known_error": "In our tests on over 100 crystals, our DFT code's and VASP's mean charges of an element differed by 0.01 e in the median, and by about 0.3 e at most, in perchlorates, where our DFT code's match a calculation with all the electrons."}, "notes": ["A Bader charge is not an oxidation state: in a salt it's usually smaller, and in an alloy it also counts how the atoms share the space.", "Our own script averages the atoms' charges, and gives any maximum of the density on a bond between two like atoms of a non-metal or metalloid to those atoms.", "Electrons between the atoms, as in an electride, count as an atom's unless the density has a maximum there.", "The values leave out spin–orbit coupling."], "structure": {"cell": {"a": 8.296, "c": 21.421}, "sites": [["Y", "6c", 0, 0, 0.2368], ["Y", "18h", 0.1672, 0.8328, 0.5712], ["Pt", "9d", 0.5, 0, 0.5], ["P", "3b", 0, 0, 0.5], ["Te", "3a", 0, 0, 0], ["Te", "9e", 0.5, 0, 0]], "relaxed_in": "r²SCAN+rVV10", "starting_structure": "a calculated one from the Alexandria database"}, "values": {"mean_charges_e": {"Y": 1.77, "Pt": -2.2, "P": -1.98, "Te": -1.39}, "mean_basin_volumes_Å3": {"Y": 16.0, "Pt": 35.2, "P": 32.2, "Te": 40.1}}, "ground_state": {"method": "r²SCAN+rVV10", "program": "our DFT code", "energy_above_hull_meV_per_atom": 84, "magnetic_order": "none"}, "run_times": {"this_property": ["Our DFT code, r²SCAN+rVV10 single point with Bader charges (16 atoms, 8×8×8 k-mesh): 21 s on 16 vCPUs (AMD EPYC)."]}}